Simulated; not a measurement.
{"material": "amorphous Ge₃₂Te₆₈", "family": "infrared chalcogenide glasses", "design": {"base": "Te", "second": "Ge", "second_percent": 32, "third": null, "third_percent": 0, "fourth": null, "fourth_percent": 0}, "nominal_atomic_percent": {"Ge": 32.0, "Te": 68.0}, "method": "One cell of this glass, which learned potentials quenched from the melt and DFT then relaxed. One cell's values scatter about the glass's. The melts were cooled under a load, which was chosen to bring six trial glasses near their measured densities. So fast a quench leaves more disorder than a real glass has, and the composition may really crystallise or unmix. VASP then calculated the cells in r²SCAN+rVV10 at one k-point, without spin. A cell counts as relaxed if no force is over 0.15 eV/Å. A learned potential proposes how the ions follow a strain or a field, and directions in which it slides are pinned. That can leave one cell's modulus a fifth too high. The moduli are Voigt's averages, an upper bound. Neighbours are counted within 0.4 Å of the sum of their covalent radii but not across four-membered rings, and their means are over the atoms. The mean bond length averages each kind of bond's median. The formation energy is from the elements' crystals and molecules, whose runs had their own cutoff and k-meshes, with no correction. The electrons' responses are plain r²SCAN's. The spectrum is of independent electrons on a finer mesh, with the empty bands raised by HSE06's shift. Tauc's line is fitted where α is 100,000 to 400,000 per cm. The index is at 1550 nm, from that spectrum alone. The index leaves out the defects' absorption, below the Tauc gap or under 0.25 eV in r²SCAN. A nearly gapless cell's index can be a fifth from the others'.", "check_against_measurements": {"summary": "Against measurements on chalcogenide films and glasses, this method's mean error, and its root-mean-square error in a change, were: density 3% low and 4% (32 cases, and 1 with no value); Young's modulus 14% low and 20% (32 cases); index 7% high and 11% (18 cases); dielectric constant κ 4% high and 24% (8 cases, and 2 with no value); Tauc gap 22% low and 29% (27 cases). Over amorphous materials of all sorts, they were 1% high and 2% for 50 bond lengths, and 1% high and 13% for 53 coordination numbers. Between like materials the Tauc gap did no better than predicting no change. There were too few cases to judge dielectric constant κ. No formation energy or thermal conductivity was compared.", "properties": {"density": {"bar": "met", "least_change_taken_as_resolved": "10%"}, "Young's modulus": {"bar": "missed, with an error in a change of 20%, against a bar of 13% and 44% for predicting no change", "least_change_taken_as_resolved": "22%"}, "refractive index": {"bar": "missed, with an error in a change of 11%, against a bar of 3.5% and 22% for predicting no change", "least_change_taken_as_resolved": "13%"}, "mean bond length": {"bar": "missed, with an error in a change of 2.7% among films, against a bar of 2% and 22% for predicting no change", "least_change_taken_as_resolved": "4%"}, "mean coordination number": {"bar": "missed, with an error in a change of 13% (15% among films), against a bar of 10% and 69% for predicting no change", "least_change_taken_as_resolved": "17%"}}, "failed": {"Tauc gap, between like materials": "an error in a change of 29%, against a bar of 9% and 24% for predicting no change"}}, "atoms_in_the_cell": {"Ge": 32, "Te": 68}, "density_g_per_cm3": 5.447, "youngs_modulus_gpa": 21.441, "mean_coordination": 2.7, "mean_bond_length_angstrom": 2.7, "formation_energy_ev_per_atom": 0.059, "refractive_index": 4.71, "tauc_gap_ev": 0.444, "bulk_modulus_gpa": 16.385, "shear_modulus_gpa": 8.363, "hse06_gap_between_levels_at_gamma_ev": 0.827, "failures": ["It gave no response to a field. The electrons didn't reach self-consistency."], "structure_from_the_learned_potential": {"cubic_cell_side_angstrom": 14.861, "positions_angstrom": {"Ge": [[1.605, 4.444, 5.406], [10.381, 3.349, 4.127], [2.953, 13.542, 11.071], [2.901, 14.101, 4.581], [1.14, 0.03, 1.813], [7.938, 4.431, 1.327], [13.838, 4.031, 13.777], [1.921, 10.993, 6.882], [2.178, 10.164, 2.864], [11.656, 6.04, 1.366], [2.188, 0.243, 8.07], [9.232, 13.249, 5.59], [7.977, 13.509, 10.1], [0.826, 2.126, 10.897], [5.386, 6.704, 2.511], [13.972, 5.612, 10.529], [0.018, 8.319, 8.144], [13.936, 2.932, 2.526], [0.241, 3.803, 7.375], [4.512, 6.654, 10.012], [8.51, 14.841, 3.216], [4.769, 2.634, 2.64], [3.251, 7.382, 5.94], [5.714, 10.514, 11.126], [11.499, 10.506, 8.023], [12.137, 7.996, 13.084], [4.843, 5.265, 14.442], [3.518, 8.336, 14.419], [8.814, 7.621, 9.415], [0.728, 0.668, 14.24], [3.093, 11.774, 14.014], [8.716, 8.817, 5.685]], "Te": [[10.791, 4.545, 14.245], [14.576, 10.011, 5.958], [6.669, 7.983, 11.13], [9.13, 10.346, 9.222], [7.495, 7.031, 7.123], [4.263, 10.676, 1.199], [14.133, 5.444, 1.841], [8.324, 11.164, 1.929], [5.265, 12.435, 9.444], [9.06, 3.636, 6.363], [9.663, 14.24, 13.983], [3.517, 1.165, 10.122], [6.76, 12.186, 4.005], [10.113, 1.465, 7.699], [12.947, 3.323, 11.163], [7.404, 13.936, 0.941], [12.613, 2.141, 4.7], [7.388, 4.718, 11.772], [6.541, 4.686, 3.67], [7.201, 11.759, 12.869], [4.013, 0.808, 6.307], [8.48, 8.542, 3.098], [5.941, 4.446, 9.442], [11.716, 12.961, 7.043], [11.38, 10.309, 12.132], [13.484, 10.206, 9.719], [11.71, 8.55, 0.754], [4.104, 14.061, 13.522], [7.42, 0.65, 11.921], [10.275, 6.389, 12.206], [11.789, 14.042, 2.682], [7.736, 11.115, 6.578], [9.01, 9.906, 13.822], [11.688, 12.657, 0.313], [12.638, 4.566, 6.939], [3.297, 9.012, 8.024], [0.377, 12.313, 2.333], [6.483, 1.365, 4.284], [9.465, 2.467, 11.547], [7.735, 0.034, 7.715], [0.838, 6.927, 5.03], [13.138, 1.609, 0.244], [3.997, 4.906, 6.412], [11.34, 11.736, 4.252], [3.742, 14.541, 2.139], [5.944, 2.863, 0.086], [6.563, 7.221, 0.182], [10.923, 13.466, 10.027], [1.506, 2.627, 3.445], [4.969, 8.546, 4.301], [3.256, 10.076, 11.999], [11.65, 0.467, 11.95], [0.451, 11.432, 14.032], [10.376, 5.893, 3.616], [1.729, 2.98, 13.482], [11.334, 8.79, 6.033], [14.656, 1.297, 7.963], [9.526, 2.237, 1.944], [1.415, 4.972, 9.41], [3.721, 11.697, 5.157], [12.523, 6.797, 8.676], [3.094, 5.92, 1.515], [1.101, 12.755, 8.642], [0.18, 14.298, 11.973], [0.902, 8.942, 0.446], [0.315, 13.755, 4.785], [3.356, 5.959, 12.383], [14.603, 7.161, 12.556]]}}, "structure_relaxed_by_dft": {"cubic_cell_side_angstrom": 14.968, "positions_angstrom": {"Ge": [[1.545, 4.388, 5.556], [10.422, 3.31, 4.12], [2.91, 13.675, 11.235], [2.958, 14.127, 4.581], [1.031, 14.965, 1.932], [8.097, 4.57, 1.488], [13.903, 4.114, 13.907], [2.028, 11.097, 7.009], [2.11, 10.226, 2.836], [11.605, 6.05, 1.386], [2.131, 0.15, 8.111], [9.973, 13.264, 5.555], [7.705, 13.859, 9.974], [0.807, 2.106, 11.045], [5.425, 6.779, 2.594], [14.046, 5.636, 10.684], [0.241, 8.207, 8.054], [13.964, 2.961, 2.608], [0.194, 3.691, 7.535], [4.647, 6.762, 10.031], [8.401, 14.808, 3.319], [4.768, 2.79, 2.518], [3.237, 7.444, 5.942], [5.787, 10.65, 11.241], [11.722, 10.44, 8.125], [12.218, 8.034, 13.199], [4.946, 5.368, 14.527], [3.543, 8.456, 14.602], [8.931, 7.64, 9.413], [0.773, 0.764, 14.448], [3.196, 11.935, 14.148], [8.876, 8.973, 5.718]], "Te": [[10.724, 4.53, 14.349], [14.928, 9.978, 5.919], [6.767, 8.179, 11.101], [9.321, 10.353, 9.209], [7.634, 7.152, 7.103], [4.295, 10.807, 1.26], [14.077, 5.508, 2.038], [8.362, 11.311, 1.796], [5.395, 12.483, 9.402], [9.148, 3.605, 6.384], [9.802, 14.323, 13.95], [3.424, 1.175, 10.173], [6.872, 12.246, 3.996], [10.046, 1.377, 7.788], [12.952, 3.367, 11.377], [7.477, 14.026, 0.91], [12.633, 2.035, 4.7], [7.433, 4.674, 11.776], [6.499, 4.699, 3.735], [7.399, 11.874, 12.886], [3.95, 0.867, 6.293], [8.545, 8.676, 3.153], [6.071, 4.587, 9.381], [12.026, 12.954, 7.411], [11.447, 10.359, 12.247], [13.676, 9.935, 9.809], [11.76, 8.561, 0.774], [4.23, 14.221, 13.569], [7.329, 0.616, 12.103], [10.309, 6.449, 12.318], [11.941, 14.156, 2.588], [8.101, 11.411, 6.521], [9.127, 10.008, 13.954], [11.872, 12.807, 0.186], [12.694, 4.479, 7.147], [3.344, 9.039, 8.101], [0.319, 12.338, 2.367], [6.335, 1.409, 4.252], [9.302, 2.487, 11.549], [7.456, 0.299, 7.708], [0.729, 6.876, 5.182], [13.239, 1.715, 0.288], [3.959, 4.952, 6.441], [11.675, 11.763, 4.092], [3.684, 14.661, 2.133], [6.146, 3.028, 0.04], [6.579, 7.37, 0.268], [10.582, 13.681, 9.905], [1.466, 2.65, 3.495], [4.967, 8.672, 4.342], [3.329, 10.223, 12.12], [11.626, 0.422, 11.891], [0.531, 11.631, 14.076], [10.255, 5.879, 3.614], [1.68, 3.081, 13.553], [11.507, 8.945, 5.955], [14.673, 1.189, 8.098], [9.455, 2.199, 1.976], [1.389, 4.758, 9.651], [3.913, 11.826, 5.373], [12.717, 6.826, 8.698], [3.159, 5.969, 1.464], [1.063, 12.746, 8.792], [0.236, 14.33, 12.272], [0.875, 9.108, 0.522], [0.381, 13.722, 4.866], [3.521, 6.097, 12.435], [14.72, 7.266, 12.666]]}}, "run_times": ["melt and quench on a learned NEP in LAMMPS, and an anneal on PET-MAD-S 1.6, 6 runs (100 atoms): 1,688 to 1,781 s each on 4 vCPUs (AMD EPYC).", "r²SCAN+rVV10 relaxation in VASP, 6 runs (100 atoms): 797 to 2,290 s each on 16 vCPUs (AMD EPYC, Intel Xeon).", "r²SCAN response to a field in VASP, with no result, 2 runs: 4,259 to 9,806 s each on 16 vCPUs (AMD EPYC, Intel Xeon).", "r²SCAN+rVV10 elastic constants in VASP, 6 runs (100 atoms): 822 to 1,827 s each on 16 vCPUs (AMD EPYC, Intel Xeon).", "HSE06 levels in VASP, 4 runs (100 atoms): 143 to 244 s each on 16 vCPUs (AMD EPYC, Intel Xeon).", "r²SCAN optical spectrum in VASP, 4 runs (100 atoms): 367 to 721 s each on 16 vCPUs (AMD EPYC, Intel Xeon).", "r²SCAN response to a field in VASP, 2 runs (100 atoms): 1,890 to 2,970 s each on 16 vCPUs (AMD EPYC, Intel Xeon).", "r²SCAN+rVV10 force constants in VASP, 2 runs (100 atoms): 653 to 911 s each on 16 vCPUs (AMD EPYC, Intel Xeon)."]}